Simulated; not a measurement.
{"formula": "La2LuS3", "space_group": "P-3m1", "property": "optical response and colour of a metal", "method": {"name": "r²SCAN", "program": "dft", "known_error": "In our tests on 21 metals, its reflectance near 633 nm missed the measured one by 4 percentage points in the median, but by 19 to 28 in copper, TiN and AuAl₂, and in an earlier test by 38 in VN."}, "notes": ["The spectrum is that of independent particles, without local fields or spin–orbit coupling. The free electrons' damping isn't calculated, but taken as 0.1 eV. The transitions between bands are smeared by 0.1 eV, and their lifetimes, which would smooth peaks and dips, are left out.", "A reflectance is a flat surface's at normal incidence, and the colour is that of its mirror reflection in daylight. They and ε are means over polarisations. The film is free-standing and has that mean ε, and the sunlight is AM1.5G. The sphere is far smaller than the wavelength, and a value for a range is a mean over photon energy.", "r²SCAN misplaces the f levels of La, so the transitions from or to them are unreliable.", "The lowest plasmon is taken as the first energy at which ε₁ rises through zero with an ε₂ under 2, or under 5 if that zero is sharp. The strongest peak of energy loss can lie far higher. Over 8 eV ε₁ often grazes zero, so the plasmon can be many eV wide, and another zero could have counted. Its energy hasn't been tested against measurement."], "values": {"unscreened_plasma_energy_of_free_electrons_eV": 5.26, "least_unscreened_plasma_energy_over_polarisations_eV": 5.1, "polarisation_of_plasmon_and_onset": "none, as they are those of the mean ε", "lowest_plasmon_eV": 12.46, "interband_onset_eV": null, "reflectance_percent": {"450 nm": 25, "550 nm": 41, "633 nm": 65, "650 nm": 68}, "permittivity_at_633_nm": {"ε1": -4.2, "ε2": 2.7}, "interband_ε2": {"0.5 eV": 38, "0.75 eV": 13, "1 eV": 5.5, "1.25 eV": 2.9, "1.5 eV": 2.1, "2 eV": 2.3, "3 eV": 2.2, "5 eV": 3.4}, "plasmonic_quality_−ε1/ε2_at_633_nm": 1.6, "colour_CIELAB": {"L*": 72, "a*": 16, "b*": 26, "C*": 31}, "sunlight_absorbed_by_an_opaque_piece_percent": 33, "daylight_through_a_10_nm_film_percent": 74, "width_of_hyperbolic_range_eV": 0.0, "absorption_of_a_small_sphere_in_water_um2_per_um3": {"400 to 700 nm": 52, "700 to 1350 nm": 6.4}, "mean_interband_ε2_from_800_to_2500_nm": 9.1}, "structure": {"cell": {"a": 3.988, "c": 10.166}, "sites": [["La", "2d", "1/3", "2/3", 0.3272], ["Lu", "1a", 0, 0, 0], ["S", "1b", 0, 0, 0.5], ["S", "2d", "1/3", "2/3", 0.8579]], "relaxed_in": "r²SCAN", "starting_structure": "a calculated one from the Open Quantum Materials Database"}, "ground_state": {"method": "r²SCAN", "program": "dft", "energy_above_hull_meV_per_atom": 11, "magnetic_order": "none"}, "notes_on_the_results": {"notes": ["The free electrons' plasma energy is 5.26 eV (5.1 across c and 5.6 along c). The mean ε₁ first rises through zero at 2.84 eV, but with an ε₂ of 2.6 that is too damped to count as a plasmon. With such a loss a zero counts only if its width is under a fifth of its energy, and this one's width is 1.91 eV. The lowest zero that is sharp, or has little loss, is the plasmon at 12.46 eV.", "Up to 8 eV, the mean ε₂ of the transitions between bands has local peaks of 3.2 at 2.6 eV and 8.8 at 6.4 eV. It is already over 1 at 0.3 eV, the lowest energy that is looked at, so no onset is given. A clear window, in which it stays under 1 just above the plasmon, is looked for only where the plasmon lies under 5 eV.", "Between 0.5 and 5 eV, a small sphere of it in water absorbs with its most prominent peak at 2.08 eV, where its cross-section for each volume is 93 μm² per μm³ and ε is −3.3 + 1.8i for the polarisation that absorbs most. The sphere's plasmon needs ε₁ near −3.5 and a small ε₂.", "From 2.57 eV to 2.99 eV, ε₁ is negative for one polarisation and positive for another. But to count as hyperbolic it has to be larger in size than ε₂ in both, and no such range is 0.05 eV wide. Within that stretch it comes nearest at 2.72 eV, where ε is −0.64 + 3.3i across c and 0.42 + 2.1i along c."]}, "run_times": {"this_property": ["r²SCAN single point with independent-particle optics (6 atoms, 605 k-points, 102 bands, k·p interpolation between the k-points): 74 s on 4 vCPUs (Intel Xeon)."]}}